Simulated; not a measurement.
{"formula": "Zr4Ir", "space_group": "I4/m", "property": "Mössbauer parameters", "of": {"nucleus": "193Ir"}, "method": {"name": "r²SCAN", "program": "dft", "known_error": "These runs use's own PAW data, which differ from the ground state's."}, "notes": ["Spin–orbit coupling is left out, which can move the gradients at and beside Ir. In our tests it moved some heavy elements' by next to nothing, and Bi's in Bi₂Se₃ by over half."], "values": {"sites": {"Ir": {"isomer_shift_mm_per_s": 1.86, "quadrupole_splitting_mm_per_s": 1.53, "Vzz_1e21_V_per_m2": 9.89, "asymmetry": 0, "Vzz_axis": "along c"}}}, "structure": {"cell": {"a": 7.829, "c": 3.398}, "sites": [["Zr", "8h", 0.2216, 0.4139, 0], ["Ir", "2a", 0, 0, 0]], "relaxed_in": "r²SCAN", "starting_structure": "a calculated one from the Alexandria database"}, "ground_state": {"method": "r²SCAN", "program": "dft", "energy_above_hull_meV_per_atom": 59, "magnetic_order": "none"}, "notes_on_the_results": {"notes": ["The parameters are for atoms at rest. Velocities are for the γ ray of 73 keV. The splitting has the sign of eQVzz, for the ground level's tabulated quadrupole moment Q of +751 mb (Stone, IAEA, INDC(NDS)-0833, 2021).", "By Löwdin's projections in the DFT code, Ir's d orbitals hold 8.00 electrons, and dxy + dx²−y² − (dxz + dyz)/2 − dz² is −0.08, with z along the axis of Vzz. These counts move charge from anions to cations, so they compare only between sites with like neighbours, and to about 0.03 electron. A positive imbalance makes Vzz more positive, but uneven p orbitals, which aren't counted, often outweigh it.", "The isomer shift is against Ir metal, from the density at the nucleus by a straight line that is fitted to the measured shifts of 7 sites. So few sites make the known error itself unsure, and five of them are complex ions, which we calculated in salts of our own choice."]}, "run_times": {"this_property": ["r²SCAN single point with electric field gradients (5 atoms, 3,993 k-points): 55 s on 4 vCPUs (Intel Xeon).", "r²SCAN single point with electric field gradients on a coarser k-mesh as a check (5 atoms, 2,187 k-points): 55 s on 4 vCPUs (Intel Xeon).", "r²SCAN single point (5 atoms, 1,029 k-points): 16 s on 4 vCPUs (AMD EPYC).", "Together these used 8.4 vCPU-minutes."]}}